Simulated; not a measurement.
{"formula": "AlSiTe3", "space_group": "P-31m", "property": "orbital make-up of the electronic states", "method": {"name": "r²SCAN+rVV10, with Löwdin's projections of the states", "program": "our DFT code", "known_error": "In our tests on 61 crystals, our DFT code and VASP agreed within 0.05 eV on a centre and 1 point on a share nine times in ten, but another choice of orbitals often changes a share by 10 to 60% of itself, and typically moves a centre by 0.1 eV, or by 0.3 for an early metal's d and 0.7 for a metal's p."}, "notes": ["Our DFT code projects the states on free atoms' orbitals, made orthogonal by Löwdin's method, and our own script averages over energy, so counts and shares are approximate.", "A shell's centre is the mean energy of the middle 80% of its filled states, over all its element's atoms, and its marks are the means around their 10% and 90% points. Its count includes its share of the bonds, so a formally empty shell has one too.", "Energies are from the valence-band top, and states are counted down to −17 eV. A shell may have gaps between its marks, so its centre is a mean and needn't be a level. Weight in a distant band can pull a mark far out, and the centre too.", "The shares of the highest filled and the lowest empty state are means over any states that are degenerate with them. Those within 0.3 eV can differ, since a flatter band nearby can outweigh that state.", "These states are calculated without spin–orbit coupling, which would split Te 5p.", "The remaining notes are on the crystal's structure and ground state.", "The gap in r²SCAN+rVV10 is typically 20 to 30% too narrow, by our tests.", "With spin–orbit coupling a gap in r²SCAN+rVV10 is usually too narrow, so it needn't be nearer the real one than the gap without."], "caution": "Some of these results are doubtful; see the notes after them.", "structure": {"cell": {"a": 6.863, "c": 7.15}, "sites": [["Al", "2c", "1/3", "2/3", 0], ["Si", "2e", 0, 0, 0.1595], ["Te", "6k", 0.3541, 0, 0.2475]], "relaxed_in": "r²SCAN+rVV10", "starting_structure": "a calculated one from the Materials Project"}, "values": {"filled_shells": {"Al 3p": {"electrons_per_atom": 1.9, "centre_eV": null, "lower_mark_eV": null, "upper_mark_eV": -1.2}, "Si 3p": {"electrons_per_atom": 2.6, "centre_eV": null, "lower_mark_eV": null, "upper_mark_eV": -1.3}, "Te 5s": {"electrons_per_atom": 1.7, "centre_eV": -10.58, "lower_mark_eV": -12.1, "upper_mark_eV": -4.9}, "Te 5p": {"electrons_per_atom": 4.2, "centre_eV": -2.24, "lower_mark_eV": -5.3, "upper_mark_eV": -0.4}}, "shares_within_0.3_eV_of_the_valence_band_top_percent": {"Te 5p": 90, "Si 3p": 4, "Al 3p": 2, "Te 5s": 1, "the rest": 4}, "shares_within_0.3_eV_of_the_conduction_band_bottom_percent": {"Te 5p": 36, "Si 3p": 10, "Te 5s": 2, "Al 3p": 2, "the rest": 50}, "shares_of_the_highest_filled_state_percent": {"Te 5p": 98, "the rest": 2}, "shares_of_the_lowest_empty_state_percent": {"Te 5p": 32, "Si 3p": 11, "Te 5s": 3, "Al 3p": 1, "the rest": 52}}, "ground_state": {"method": "r²SCAN+rVV10", "program": "our DFT code", "energy_above_hull_meV_per_atom": 0, "magnetic_order": "none"}, "notes_on_the_results": {"notes": ["Part of Al 3p lies far down, among the s bands, which pull its lower mark down to −11.5 eV, and can pull its centre too, which comes out at −4.72 eV, so neither is given as a value.", "Part of Si 3p lies far down, among the s bands, which pull its lower mark down to −11.0 eV, and can pull its centre too, which comes out at −4.37 eV, so neither is given as a value.", "The rest of the states lies in shells that aren't named, such as most elements' outer s, or in no orbital, as between the atoms. At the conduction-band bottom it is so large that the named shells are a poor description."]}, "run_times": {"this_property": ["Our DFT code, r²SCAN+rVV10 single point with density of states (10 atoms, 100 k-points, 800-point k-mesh for the density of states): 14 s on 16 vCPUs (AMD EPYC)."]}}